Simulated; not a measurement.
{"formula": "NiCuSb2", "space_group": "P-3m1", "property": "surface energy and work function", "of": {"face": "(0 0 0 1)", "terminations": ["Sb, with Ni at 1.15 Å beneath it as cut", "Cu, with Sb at 1.40 Å beneath it as cut"]}, "method": {"name": "r²SCAN on a slab", "program": "dft", "known_error": "In our r²SCAN tests, work functions were 0.2 eV too low on average and up to 0.7 (37 faces of 16 crystals), and five elements' mean surface energies within 21% of measurement; compounds' are untested."}, "notes": ["The slab has no spin, so any moment that Ni would take up at the face is left out.", "The surface stress is rough: in our test on one face of a metal, it went from 0.8 to 1.9 N/m with the mesh and the thickness.", "The cut breaks 21.0 Cu–Sb (2.73 Å) and 7.0 Ni–Cu (2.55 Å) bonds per nm², for the two new faces together.", "The slab's two sides differ, so its energy and stress are their means, and any pair of numbers is in the order of the terminations.", "The slab is bare and stoichiometric. A learned potential (PET-OMat) chose its cut and starting positions, from which r²SCAN relaxed it, with its middle held. A reconstruction may have been missed, and no other thickness was tried.", "The values leave out spin–orbit coupling."], "structure": {"cell": {"a": 4.064, "c": 5.109}, "sites": [["Ni", "1a", 0, 0, 0], ["Cu", "1b", 0, 0, 0.5], ["Sb", "2d", "1/3", "2/3", 0.2255]], "relaxed_in": "r²SCAN", "starting_structure": "a measured one from the Crystallography Open Database", "slab": {"atoms": 12, "thickness_A": 15.3, "surface_cell": {"a": 4.06, "b": 4.06, "gamma": 120.0}}}, "values": {"mean_surface_energy_J_per_m2": 0.89, "work_function_eV": [4.57, 3.84], "mean_tensile_surface_stress_averaged_over_directions_N_per_m": 1.3, "outer_atoms_move_out_from_slab_middle_A": [{"Sb": 0.0}, {"Cu": -0.21}]}, "ground_state": {"method": "r²SCAN", "program": "dft", "energy_above_hull_meV_per_atom": 14, "magnetic_order": "none"}, "notes_on_the_results": {"notes": ["Another cut of this face gives 0.85 J/m²."]}, "run_times": {"this_property": ["The learned potential PET-OMat, first guess at the structure, which DFT may not use (4 atoms): 11 s on 4 vCPUs (AMD EPYC).", "The learned potential PET-OMat, screening and relaxations of candidate slabs, 4 runs (at most 112 atoms): from 23 s (1 face) to 2.4 min (12 faces) on 16 vCPUs, summing to 3.8 min.", "r²SCAN relaxation in a fixed cell, 5 runs (cell with vacuum): from 8 s (12 atoms, 81 k-points, 4 steps) to 74 s (24 atoms, 54 k-points, 4 steps) on 16 vCPUs, summing to 3.2 min.", "r²SCAN single point, 6 runs: from 19 s (8 atoms, 1,456 k-points) to 2.7 min (40 atoms, 63 k-points, cell with vacuum) on 16 vCPUs, summing to 5.2 min.", "r²SCAN single point, 4 runs: from 9 s (4 atoms, 2,548 k-points) to 1.9 min (4 atoms, 4,508 k-points) on 4 vCPUs, summing to 3.0 min.", "Together these used 3.5 vCPU-hours.", "These runs were for 5 cuts of its faces together."]}}